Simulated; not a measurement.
{"formula": "HfPtAu", "space_group": "P4/mmm", "property": "Bader charges", "method": {"name": "r²SCAN, with Bader's analysis of the density", "program": "our DFT code", "known_error": "In our tests on over 100 crystals, our DFT code's and VASP's mean charges of an element differed by 0.01 e in the median, and by about 0.3 e at most, in perchlorates, where our DFT code's match a calculation with all the electrons."}, "notes": ["Sites are numbered by element in the order of the structure's list, and are given only where an element's atoms differ by 0.05 e or more.", "A Bader charge is not an oxidation state: in a salt it's usually smaller, and in an alloy it also counts how the atoms share the space.", "Our own script averages the atoms' charges, and gives any maximum of the density on a bond between two like atoms of a non-metal or metalloid to those atoms.", "Electrons between the atoms, as in an electride, count as an atom's unless the density has a maximum there.", "The values leave out spin–orbit coupling."], "values": {"mean_charges_e": {"Hf": 1.94, "Pt": -1.05, "Au": -0.89}, "charges_of_unlike_sites_e": {"Hf1": 1.91, "Hf2": 1.97}, "mean_basin_volumes_Å3": {"Hf": 12.3, "Pt": 20.5, "Au": 20.2}}, "structure": {"cell": {"a": 3.501, "c": 8.646}, "sites": [["Hf", "1a", 0, 0, 0], ["Hf", "1d", 0.5, 0.5, 0.5], ["Pt", "2g", 0, 0, 0.337], ["Au", "2h", 0.5, 0.5, 0.1647]], "relaxed_in": "r²SCAN", "starting_structure": "a calculated one from the Open Quantum Materials Database"}, "ground_state": {"method": "r²SCAN", "program": "our DFT code", "energy_above_hull_meV_per_atom": 44, "magnetic_order": "none"}, "notes_on_the_results": {"notes": ["The remaining notes are on the crystal's structure and ground state.", "The crystal lies 44 meV per atom above another structure of this formula, one from OQMD in space group P4/nmm."]}, "run_times": {"this_property": ["Our DFT code, r²SCAN single point with Bader charges (6 atoms, 784 k-points): 33 s on 4 vCPUs (Intel Xeon)."]}}